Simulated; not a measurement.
{"formula": "Y3InO6", "space_group": "Cmc2_1", "property": "refractive index and optical absorption", "method": {"name": "r²SCAN by independent particles, moved to HSE06's gap, without excitons, local fields, phonons or spin–orbit coupling", "program": "dft", "known_error": "In our tests on 54 crystals with direct gaps over 1.2 eV, it missed the refractive index measured below the gap by 3% on average, while Abbe numbers were about a quarter too high, and absorption near the edge was often only half the measured."}, "notes": ["The remaining notes are on the crystal's structure and ground state.", "The gap in r²SCAN is typically 20 to 30% too narrow, by our tests."], "structure": {"cell": {"a": 8.9, "b": 11.124, "c": 5.56}, "sites": [["Y", "4a", 0, 0.1009, 0], ["Y", "8b", 0.1969, 0.3927, 0.0539], ["In", "4a", 0, 0.3209, 0.5692], ["O", "4a", 0, 0.2806, 0.2146], ["O", "4a", 0, 0.4756, 0.7862], ["O", "8b", 0.1608, 0.0187, 0.2756], ["O", "8b", 0.1637, 0.2349, 0.7743]], "relaxed_in": "r²SCAN", "starting_structure": "a calculated one from the Alexandria database"}, "values": {"refractive_index_at_long_wavelengths": 1.97, "electronic_permittivity": 3.87, "refractive_index_at_589_nm": 2.01, "refractive_index_at_589_nm_by_polarisation": {"along a": 1.97, "along b": 2.0, "along c": 2.05}, "birefringence_at_long_wavelengths": 0.075, "birefringence_at_589_nm": 0.083, "abbe_number": 33, "onset_of_direct_absorption_at_1_per_μm_eV": 4.19, "onset_above_band_gap_eV": 0.14, "onset_of_direct_absorption_at_10_per_μm_eV": 4.76, "direct_absorption_at_589_nm_per_μm": 0, "efficiency_of_an_ideal_solar_cell_0.5_μm_thick_by_direct_absorption_percent": 0.0}, "ground_state": {"method": "r²SCAN", "program": "dft", "energy_above_hull_meV_per_atom": 57, "magnetic_order": "none"}, "notes_on_the_results": {"notes": ["Every transition is moved up by 0.99 eV, which makes the least direct gap 4.14 eV, as in HSE06. The band gap in HSE06 is 4.04 eV, and without phonons nothing is absorbed between the two.", "The transition across r²SCAN's least direct gap, at Γ, is weak: its Kane energy 2|p|²/m is 0.81 eV, as a mean over polarisations (0.00 along a, 0.00 along b and 2.4 along c). The first transition at that point whose mean Kane energy is 1 eV or more lies 0.08 eV higher.", "Some polarisation reaches 1 per μm at 4.15 eV, and at 4.23 eV all of them do, a spread of 0.08 eV. By axis, it is first reached at 4.20 eV along a, 4.23 eV along b and 4.15 eV along c.", "Up to 11 eV, the mean ε₂, smoothed, has peaks of 1.2 at 5.1 eV and 5.2 at 8.6 eV.", "The onsets share the error of HSE06's gap. In our tests on crystals other than halides to which it gave 4 to 6 eV, HSE06 missed 14 measured band gaps by 0.4 eV on average, nearly always too narrow, and 28 edges of absorption by as much, either way.", "The remaining notes are on the crystal's structure and ground state.", "Another structure of this formula, one built by analogy in space group R-3, lies 49 meV per atom below the crystal."]}, "run_times": {"this_property": ["HSE06 single point with band energies (20 atoms, 36 k-points, bands at 6 k-points): 57 s on 16 vCPUs (AMD EPYC).", "r²SCAN single point with independent-particle optics, 2 runs (20 atoms, 75 k-points): 40 s (1 k-point for the optics, 62 empty bands) and 7.3 min (90 empty bands) on 4 vCPUs (AMD EPYC).", "Together these used 47 vCPU-minutes."]}}